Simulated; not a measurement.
{"formula": "AuCd", "space_group": "Pmma", "property": "optical response and colour of a metal", "method": {"name": "r²SCAN", "program": "dft", "known_error": "In our tests on 21 metals, its reflectance near 633 nm missed the measured one by 4 percentage points in the median, but by 19 to 28 in copper, TiN and AuAl₂, and in an earlier test by 38 in VN."}, "notes": ["The spectrum is that of independent particles, without local fields or spin–orbit coupling. The free electrons' damping isn't calculated, but taken as 0.1 eV. The transitions between bands are smeared by 0.1 eV, and their lifetimes, which would smooth peaks and dips, are left out.", "A reflectance is a flat surface's at normal incidence, and the colour is that of its mirror reflection in daylight. They and ε are means over polarisations. The film is free-standing and has that mean ε, and the sunlight is AM1.5G. The sphere is far smaller than the wavelength, and a value for a range is a mean over photon energy. The dip is the lowest clear local minimum from 390 to 750 nm, and its place is only rough.", "r²SCAN puts the filled d bands of Au too high, so any transitions from them begin too low, in a true metal by some tenths of an eV.", "The lowest plasmon is taken as the first energy at which ε₁ rises through zero with an ε₂ under 2, or under 5 if that zero is sharp."], "values": {"unscreened_plasma_energy_of_free_electrons_eV": 8.87, "least_unscreened_plasma_energy_over_polarisations_eV": 8.68, "polarisation_of_plasmon_and_onset": "none, as they are those of the mean ε", "lowest_plasmon_eV": null, "interband_onset_eV": null, "reflectance_percent": {"450 nm": 82, "550 nm": 82, "633 nm": 79, "650 nm": 78}, "permittivity_at_633_nm": {"ε1": -22, "ε2": 17}, "dip_in_reflectance": {"wavelength_nm": 690, "reflectance_percent": 78}, "interband_ε2": {"0.5 eV": 20, "0.75 eV": 20, "1 eV": 25, "1.25 eV": 18, "1.5 eV": 16, "2 eV": 16, "3 eV": 3.6, "5 eV": 3.1}, "plasmonic_quality_−ε1/ε2_at_633_nm": 1.3, "colour_CIELAB": {"L*": 92, "a*": -2, "b*": -1, "C*": 2}, "sunlight_absorbed_by_an_opaque_piece_percent": 16, "daylight_through_a_10_nm_film_percent": 23, "width_of_hyperbolic_range_eV": 0.0, "absorption_of_a_small_sphere_in_water_um2_per_um3": {"400 to 700 nm": 11, "700 to 1350 nm": 2.2}, "mean_interband_ε2_from_800_to_2500_nm": 20}, "structure": {"cell": {"a": 4.764, "b": 3.232, "c": 4.888}, "sites": [["Au", "2e", 0.25, 0, 0.1994], ["Cd", "2f", 0.25, 0.5, 0.7048]], "relaxed_in": "r²SCAN", "starting_structure": "a measured one from the Crystallography Open Database"}, "ground_state": {"method": "r²SCAN", "program": "dft", "energy_above_hull_meV_per_atom": 0, "magnetic_order": "none"}, "notes_on_the_results": {"notes": ["The free electrons' plasma energy is 8.87 eV (9.2 along a, 8.7 along b and 8.7 along c). The mean ε₁ first rises through zero at 6.58 eV, but with an ε₂ of 2.6 that is too damped to count as a plasmon. With such a loss a zero counts only if its width is under a fifth of its energy, and this one's width is 6.27 eV. The mean ε has no plasmon up to 19 eV.", "Up to 8 eV, the mean ε₂ of the transitions between bands has a local peak of 25 at 1.0 eV. It is already over 1 at 0.3 eV, the lowest energy that is looked at, so no onset is given.", "At 633 nm, depending on the polarisation, it reflects 77% along a, 76% along b and 83% along c, a contrast of 7 points.", "Between 0.5 and 5 eV, a small sphere of it in water absorbs with its most prominent peak at 4.28 eV, where its cross-section for each volume is 128 μm² per μm³ and ε is −3.1 + 3.3i for the polarisation that absorbs most. The sphere's plasmon needs ε₁ near −3.5 and a small ε₂.", "From 6.48 eV to 7.06 eV, ε₁ is negative for one polarisation and positive for another. But to count as hyperbolic it has to be larger in size than ε₂ in both, and no such range is 0.05 eV wide. Within that stretch it comes nearest at 6.61 eV, where ε is −0.15 + 2.7i along a, 0.10 + 2.7i along b and 0.14 + 2.6i along c."]}, "run_times": {"this_property": ["r²SCAN single point with independent-particle optics (4 atoms, 784 k-points, 23 empty bands): 7.2 min on 4 vCPUs (AMD EPYC)."]}}